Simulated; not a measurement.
{"formula": "SiC", "space_group": "R3m", "property": "electric field gradients and quadrupole couplings", "method": {"name": "r²SCAN", "program": "our DFT code", "known_error": "In our tests on 74 crystals, 83 quadrupole couplings of various elements lay typically 10% from the measured ones, and within 25% four times in five, though small ones can be far off."}, "notes": ["The gradients are for atoms at rest. Vzz is the tensor's principal value of largest size. A site's number counts its element's sites in the structure's order.", "The remaining notes are on the crystal's structure and ground state.", "The gap in r²SCAN is typically 20 to 30% too narrow, by our tests."], "caution": "The crystal's structure or ground state is in some doubt; see the notes after the results.", "values": {"sites": {"Si1": {"Vzz_1e21_V_per_m2": 0.17, "asymmetry": 0.0}, "Si2": {"Vzz_1e21_V_per_m2": 0.24, "asymmetry": 0.0}, "Si3": {"Vzz_1e21_V_per_m2": -0.083, "asymmetry": 0.0}, "Si4": {"Vzz_1e21_V_per_m2": -0.086, "asymmetry": 0.0}, "Si5": {"Vzz_1e21_V_per_m2": 0.172, "asymmetry": 0.0}, "Si6": {"Vzz_1e21_V_per_m2": 0.24, "asymmetry": 0.0}, "Si7": {"Vzz_1e21_V_per_m2": 0.132, "asymmetry": 0.0}, "C1": {"Vzz_1e21_V_per_m2": 0.043, "asymmetry": 0.0, "Vzz_axis": "along c (towards a neighbouring Si)"}, "C2": {"Vzz_1e21_V_per_m2": 0.008, "asymmetry": 0.0, "Vzz_axis": "along c (towards a neighbouring Si)"}, "C3": {"Vzz_1e21_V_per_m2": 0.2, "asymmetry": 0.0, "Vzz_axis": "along c (towards a neighbouring Si)"}, "C4": {"Vzz_1e21_V_per_m2": 0.2, "asymmetry": 0.0, "Vzz_axis": "along c (towards a neighbouring Si)"}, "C5": {"Vzz_1e21_V_per_m2": 0.04, "asymmetry": 0.0, "Vzz_axis": "along c (towards a neighbouring Si)"}, "C6": {"Vzz_1e21_V_per_m2": 0.015, "asymmetry": 0.0, "Vzz_axis": "along c (towards a neighbouring Si)"}, "C7": {"Vzz_1e21_V_per_m2": 0.008, "asymmetry": 0.0, "Vzz_axis": "along c (towards a neighbouring Si)"}}}, "structure": {"cell": {"a": 3.079, "c": 52.864}, "sites": [["Si", "3a", 0, 0, 0], ["Si", "3a", 0, 0, 0.0953], ["Si", "3a", 0, 0, 0.2381], ["Si", "3a", 0, 0, 0.381], ["Si", "3a", 0, 0, 0.5238], ["Si", "3a", 0, 0, 0.6191], ["Si", "3a", 0, 0, 0.8095], ["C", "3a", 0, 0, 0.0357], ["C", "3a", 0, 0, 0.131], ["C", "3a", 0, 0, 0.2739], ["C", "3a", 0, 0, 0.4168], ["C", "3a", 0, 0, 0.5595], ["C", "3a", 0, 0, 0.6548], ["C", "3a", 0, 0, 0.8453]], "relaxed_in": "r²SCAN", "starting_structure": "a calculated one from the Materials Project"}, "ground_state": {"method": "r²SCAN", "program": "our DFT code", "energy_above_hull_meV_per_atom": 0, "magnetic_order": "none"}, "notes_on_the_results": {"notes": ["By Löwdin's projections, C1's p orbital along the axis of Vzz holds 1.28 electrons, and the two across it 1.28 each on average; C3's p orbital along the axis of Vzz holds 1.27 electrons, and the two across it 1.29 each on average; C4's p orbital along the axis of Vzz holds 1.27 electrons, and the two across it 1.29 each on average. These counts move charge from anions to cations, so they compare only between sites with like neighbours, and to about 0.03 electron. So small an imbalance says little about the gradient.", "The remaining notes are on the crystal's structure and ground state.", "Another structure of this formula is level with the crystal within the error of its estimate. The estimate rests on a stored DFT result in VASP's r²SCAN, shifted by a fit to the scale of our DFT code's r²SCAN. Only the shift depends on a structure that a learned potential relaxed."]}, "run_times": {"this_property": ["Our DFT code, r²SCAN single point with electric field gradients (14 atoms, 361 k-points): 8 s on 4 vCPUs (AMD EPYC).", "Our DFT code, r²SCAN single point (14 atoms, 361 k-points): 17 s on 4 vCPUs (Intel Xeon).", "Together these used 1.7 vCPU-minutes."]}}